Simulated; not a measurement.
{"formula": "BaBr2", "space_group": "Pnma", "property": "relaxed structure and ground state", "method": {"name": "r²SCAN-L", "program": "VASP 6.6.1", "in_general": "The crystal is relaxed with density functional theory in VASP, a plane-wave PAW code, using r²SCAN-L, a meta-GGA functional that takes the density's Laplacian in place of the orbitals' kinetic energy, with spin. DFT starts from a learned potential's guess (PET-MAD or PET-OMat) where that lies near the starting structure, and from the starting structure too where the guess goes far. A few collinear magnetic orders are tried wherever a moment survives, and the relaxation keeps the starting symmetry unless such an order lowers it. All this is at 0 K, for perfectly ordered crystals, without zero-point energy, spin–orbit coupling, a Hubbard U or long-range dispersion forces. VASP gives the energies, forces and stresses, and our own optimiser moves the atoms and the cell, with the stress corrected for the finite cutoff. With moments it converges badly in VASP at these settings. In our tests on 16 small magnets a tenth of its runs failed, and only four crystals had a result after four or more hours on 16 CPUs. Four elements that it doesn't take here converged in it to energies that seem too low by over 0.1 eV per atom, and a compound could do the same.", "caveats": ["In our tests this functional took one or more elements, which it isn't run on, to energies that seem too low by over 0.1 eV per atom. A compound could do the same."]}, "values": {"volume_Å3_per_atom": 34.17, "density_g_per_cm3": 4.81, "formation_energy_eV_per_atom": -2.452, "band_gap_eV": 4.58, "least_direct_gap_eV": 4.58, "magnetic_order": "none"}, "structure": {"cell": {"a": 8.287, "b": 4.971, "c": 9.954}, "sites": [["Ba", "4c", 0.2478, 0.25, 0.1168], ["Br", "4c", 0.0265, 0.25, 0.8314], ["Br", "4c", 0.143, 0.25, 0.4291]], "relaxed_in": "r²SCAN-L", "starting_structure": "a measured one from the Crystallography Open Database", "before_relaxation": {"space_group": "Pnma", "cell": {"a": 8.276, "b": 4.956, "c": 9.919}, "sites": [["Ba", "4c", 0.2447, 0.25, 0.1149], ["Br", "4c", 0.0284, 0.25, 0.8401], ["Br", "4c", 0.1422, 0.25, 0.4272]]}}, "measured": ["Measured at an unlisted temperature: a = 8.276 Å, b = 4.956 Å and c = 9.919 Å (Brackett et al., Journal of Physical Chemistry 67, 2132, 1963; COD 1527183). The relaxed volume is 0.8% larger. In the measured cell, the relaxed fractional coordinates put every atom within 0.09 Å of its measured place."], "notes_on_the_results": {"notes": ["Relaxed BaBr₂: space group Pnma, 12 atoms in the primitive cell, 34.17 Å³ per atom, 4.81 g/cm³", "Neighbours: Ba has 9 Br at 3.23 to 3.77 Å. Br1 has 5 Ba (1 at 3.38, 2 at 3.41 and 2 at 3.77 Å). Br2 has 4 Ba (1 at 3.23, 2 at 3.24 and 1 at 3.31 Å).", "Formation energy: −2.452 eV per atom, from bcc Ba (space group Im-3m) and solid Br₂ (space group Cmce).", "Magnetism: no moments survive from a start with parallel spins.", "Band gap (r²SCAN-L): 4.58 eV, direct, at Γ."]}, "run_times": {"this_calculation": ["VASP, r²SCAN-L single point, 2 runs (12 atoms): 4.5 min (54 k-points) and 4.7 min (12 k-points, spin-polarised, light settings) on 4 vCPUs (AMD EPYC).", "The learned potential PET-OMat, finite-difference Hessian to precondition DFT's relaxation (12 atoms): 10 s on 4 vCPUs (AMD EPYC).", "VASP, r²SCAN-L relaxation (12 atoms, 12 k-points, 3 steps): 3.8 min on 16 vCPUs (AMD EPYC).", "VASP, r²SCAN-L single point with band energies (12 atoms, 24 k-points, bands at 68 k-points): 3.5 min on 16 vCPUs (AMD EPYC).", "Together these used 2.6 vCPU-hours."]}}